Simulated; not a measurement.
{"formula": "Cs2LaPuS4", "space_group": "P2/m", "property": "effective masses", "method": {"name": "r²SCAN+rVV10 without spin–orbit coupling or phonons, as the bare bands' conductivity masses, averaged over each edge's carriers at 300 K", "program": "The DFT code and BoltzTraP2 26.3.1"}, "notes": ["A carrier's mass is the harmonic mean over directions.", "The distance to the next band is the least at one k-point, among the states within 0.1 eV of the edge.", "A density-of-states mass is that of one band with both spins which would hold as many carriers.", "The moments are held in their order, which a real crystal may have lost at 300 K. Another order, even of nearly the same energy, can halve or double a heavy mass.", "Values are capped at 50 mₑ. A heavier mass is only rough, and the interpolation's noise can make it far too light.", "In reality an actinide's 5f bands are much changed by spin–orbit coupling and by correlation, which are left out, so the figures for any edge that is made of them are only a rough guide.", "Coordinates of k are in the reciprocal axes of the conventional cell.", "The remaining notes are on the crystal's structure and ground state.", "A partly filled 5f shell has several states in r²SCAN, and a calculation can end in one that is up to 0.1 eV per atom above the lowest, with another gap and another ranking of the magnetic orders.", "r²SCAN puts the filled 5f levels of plutonium too high and the empty ones too low, so the real gap may be much wider than r²SCAN's.", "With spin–orbit coupling a gap in r²SCAN+rVV10 is usually too narrow, so it needn't be nearer the real one than the gap without.", "r²SCAN+rVV10 can choose the wrong magnetic order, or give one to a crystal that really has none."], "caution": "Some of these results are doubtful; see the notes after them.", "structure": {"cell": {"a": 7.331, "b": 4.258, "c": 8.378, "beta": 107.02}, "sites": [["Cs", "1a", 0, 0, 0], ["Cs", "1e", 0.5, 0.5, 0], ["La", "1f", 0, 0.5, 0.5], ["Pu", "1g", 0.5, 0, 0.5], ["S", "2m", 0.236, 0, 0.6884], ["S", "2n", 0.2792, 0.5, 0.3151]], "relaxed_in": "r²SCAN+rVV10", "starting_structure": "a calculated one from the Alexandria database"}, "values": {"electron_mass_mₑ": 7.8, "electron_masses_by_direction_mₑ": {"along b": 3.1, "at 10° from [101]": 22, "at 2° from [10−1]": "over 50"}, "electron_density_of_states_mass_mₑ": 5.7, "effective_density_of_conduction_states_at_300_K_per_cm3": 3.4e+20, "conduction_bottom_at": "zone-boundary point k = (0, 0.5, 0.5)", "distance_to_the_next_conduction_band_of_its_spin_eV": 0.15, "distance_to_the_conduction_bottom_of_the_other_spin_eV": 0.52, "hole_mass_mₑ": 4.5, "hole_masses_by_direction_mₑ": {"along b": 2.2, "at 2° from a": 6.3, "at 2° from the normal to the ab plane": 20}, "hole_density_of_states_mass_mₑ": 3.0, "effective_density_of_valence_states_at_300_K_per_cm3": 1.3e+20, "valence_top_at": "zone-boundary point k = (0.5, 0.5, −0.5)", "distance_to_the_next_valence_band_of_its_spin_eV": 0.0, "distance_to_the_valence_top_of_the_other_spin_eV": 1.59}, "ground_state": {"method": "r²SCAN+rVV10", "program": "dft", "energy_above_hull_meV_per_atom": 4, "magnetic_order": "ferromagnetic", "kind_of_order_is_decided_in_this_method": false}, "notes_on_the_results": {"notes": ["Electrons, whose edge lies at the zone-boundary point k = (0, 0.5, 0.5): 3.08 mₑ along b, 21.8 at 10° from [101] and 67 at 2° from [10−1], with a harmonic mean of 7.77. Their density-of-states mass, that of one band with both spins which would hold as many carriers as all their valleys do, is 5.69 mₑ. At the edge's own wavevector, the next band of its spin lies 0.19 eV higher. Among the states within 0.1 eV of the edge, that vertical distance falls to about 0.15 eV. The other spin's edge lies about 0.52 eV higher.", "HSE06 puts the conduction bottom at zone-boundary point k = (0.5, 0.5, −0.5), so the electrons' masses may differ from these.", "HSE06 puts the valence top at Γ, so the holes' masses may differ from these.", "The gap of these bands, 0.75 eV, is well under HSE06's, 2.10, so their edges may be other states than the real ones, or have other shapes.", "The remaining notes are on the crystal's structure and ground state.", "The ground state's moments on plutonium are the spins alone, without the orbital moments that spin–orbit coupling brings. The real moments on plutonium, and their order, may be quite different, or they may vanish.", "The magnetic order is undecided, since the lowest states are too close to rank with confidence."], "on_the_method": {"known_error": "We have no test on magnets or on bands as narrow as its electrons' and holes', whose masses depend strongly on the functional, and whose real carriers often hop as small polarons."}}, "run_times": {"this_property": ["r²SCAN+rVV10 single point with band energies, 6 runs (8 atoms, 160 k-points, spin-polarised): from 35 s (bands at 13 k-points) to 1.8 min (bands at 320 k-points) on 16 vCPUs, summing to 7.5 min.", "BoltzTraP2, band interpolation and Boltzmann transport (8 atoms, 7 bands, 596 irreducible k-points): 38 s on 4 vCPUs (AMD EPYC).", "Together these used 2.0 vCPU-hours."]}}